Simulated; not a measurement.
{"formula": "Sc3Ni2IrSn3", "space_group": "P-62m", "property": "relaxed structure and formation energy", "method": {"name": "r²SCAN", "program": "dft", "known_error": "On alloys and other crystals with few anions or none in our tests, it missed measured formation enthalpies by 0.05 eV per atom and volumes by 1.5% on average. Its competing phases and elements may have used any of our builds. Put on one zero, their energies agreed within 0.13 meV per atom in nine of ten, but about one magnetic run in fifty ended in another state."}, "notes": ["A learned potential took the relaxation's first steps, and DFT finished it. No distortion of lower symmetry was looked for, except any that an order of spins or orbitals brings, so the crystal may be unstable against one.", "The values with spin–orbit coupling rest on a further run, with no atom moved. All the others leave it out.", "The hull is built from a list of measured and predicted phases of these elements, in the same method. Most of those were relaxed by a learned potential and then loosely by DFT, which in a few left the potential's cell as it was.", "In our tests the cohesive energies of 22 transition metals missed by 0.4 eV per atom on average, and a compound carries its elements' errors in proportion.", "The states at the Fermi level are averaged over about 0.1 eV.", "The formation energy is relative to hcp Sc (ferromagnetic in r²SCAN, unlike the real metal; the moments lower that metal by about 40 meV per Sc atom), ferromagnetic fcc Ni, fcc Ir and grey Sn.", "Our list of phases has no other structure of this formula, so none was compared.", "r²SCAN puts grey tin, the reference for Sn, about 0.1 eV per atom too far below white tin, the metal (against the real difference in Mehl et al., arXiv:2010.07168). So a metal's formation energy can be about 0.1 eV too high for each Sn atom, as our fit to measured intermetallics also finds, with a wide scatter. That changes its energy above the hull only where elemental Sn is a competing phase."], "structure": {"cell": {"a": 7.267, "c": 3.59}, "sites": [["Sc", "3f", 0.3925, 0, 0], ["Ni", "2d", "1/3", "2/3", 0.5], ["Ir", "1a", 0, 0, 0], ["Sn", "3g", 0.7192, 0, 0.5]], "relaxed_in": "r²SCAN", "before_relaxation": {"source": "a calculated one from the Open Quantum Materials Database", "space_group": "P-62m", "cell": {"a": 7.338, "c": 3.575}, "sites": [["Sc", "3f", 0.3922, 0, 0], ["Ni", "2d", "1/3", "2/3", 0.5], ["Ir", "1a", 0, 0, 0], ["Sn", "3g", 0.7188, 0, 0.5]]}}, "values": {"formation_energy_eV_per_atom": -0.696, "energy_above_hull_meV_per_atom": 41, "cohesive_energy_eV_per_atom": 4.95, "band_gap_eV": 0.0, "states_at_fermi_level_per_eV_per_atom": 0.41, "unenhanced_sommerfeld_coefficient_mJ_per_K2_per_mol_of_atoms": 0.97, "density_g_per_cm3": 8.1, "volume_Å3_per_atom": 18.24, "magnetic_order": "none", "formation_energy_with_spin_orbit_eV_per_atom": -0.693, "band_gap_with_spin_orbit_eV": 0.0, "states_at_fermi_level_with_spin_orbit_per_eV_per_atom": 0.4, "dimensions_of_bonding": 3, "is_polar": false, "nearest_neighbours_Å": {"Ni–Sn": 2.63, "Ir–Sn": 2.72, "Sc–Ir": 2.85}, "neighbours": {"Sc": "1 Ir at 2.85 Å, 4 Ni at 2.87 Å, 6 Sn (2 at 2.98 and 4 at 3.11 Å) and 2 Sc at 3.59 Å", "Ni": "3 Sn at 2.63 Å and 6 Sc at 2.87 Å", "Ir": "6 Sn at 2.72 Å and 3 Sc at 2.85 Å", "Sn": "2 Ni at 2.63 Å, 2 Ir at 2.72 Å and 6 Sc (2 at 2.98 and 4 at 3.11 Å)"}, "shortest_distances_of_other_pairs_Å": {"Sn–Sn": 3.53, "Ni–Ni": 3.59, "Ir–Ir": 3.59}, "lowest_mixture_of_other_formulas": [{"formula": "ScNiSn", "space_group": "Pnma", "share_of_atoms": 0.5, "formation_energy_eV_per_atom": -0.647, "structure_is_from": "the Materials Project"}, {"formula": "Sc3NiIr2Sn3", "space_group": "P-62m", "share_of_atoms": 0.5, "formation_energy_eV_per_atom": -0.829, "structure_is_from": "OQMD"}], "energy_above_that_mixture_meV_per_atom": 41}, "notes_on_the_results": {"notes": ["No lower state came from starting with parallel spins."]}, "run_times": {"relaxation_and_ground_state": ["The learned potential PET-OMat, first guess at the structure, which DFT may not use (9 atoms): 9 s on 4 vCPUs (AMD EPYC).", "r²SCAN single point, 5 runs (9 atoms): from 12 s (250 k-points, light settings) to 25 s (686 k-points) on 4 vCPUs (AMD EPYC), summing to 94 s.", "r²SCAN relaxation (9 atoms, 250 k-points, 4 steps): 25 s on 4 vCPUs (AMD EPYC).", "r²SCAN relaxation (9 atoms, 686 k-points, 6 steps): 21 s on 16 vCPUs (AMD EPYC).", "r²SCAN single point with band energies (9 atoms, 396 k-points, bands at 132 k-points): 12 s on 16 vCPUs (AMD EPYC).", "r²SCAN single point with density of states (9 atoms, 128 k-points, 1,024-point k-mesh for the density of states): 21 s on 4 vCPUs (AMD EPYC).", "r²SCAN+SOC single point with density of states (9 atoms, 128 k-points, 1,024-point k-mesh for the density of states): 27 s on 16 vCPUs (AMD EPYC).", "Together these used 26 vCPU-minutes."]}}